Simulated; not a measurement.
{"formula": "Pb4Zr3TiO12", "space_group": "P1", "property": "Seebeck coefficient against doping and temperature", "of": {"carriers": "holes"}, "method": {"name": "Boltzmann equation at a constant relaxation time, on HSE06's bands with spin–orbit coupling, as our own script fitted them to its levels and r²SCAN's", "program": "The DFT code and BoltzTraP2 26.3.1"}, "notes": ["BoltzTraP2 interpolated the bands from 614 k-points that symmetry leaves distinct, and misses further points near the edges by about 1 meV.", "Each mass is that of one parabolic band with as many holes and the same conductivity or Seebeck coefficient.", "The values without an axis are for grains of all orientations side by side. In so low a symmetry the axes are the conductivity's principal ones, which are found anew at each doping and temperature.", "While one sign of carrier conducts, the coefficient depends on how the relaxation time changes with energy, and not on its length. The second set of values has scattering in proportion to the density of states, which in doped crystals missed measurements by more, nearly always falling short, and sometimes had the wrong sign.", "The highest power factor is sought among the dopings of 10¹⁷ to 10²¹ per cm³ that give the coefficient the carriers' own sign, and leave the Fermi level within 0.5 eV of the gap.", "Doping only moves the Fermi level in the static crystal's bands, which is crude at 10²¹ per cm³. Phonon drag and polarons are left out, and whether the crystal can be so doped or so heated isn't calculated.", "The remaining notes are on the crystal's structure and ground state.", "In a wide-gap oxide of Ti, V, Nb, Ta, Mo or W, the gap in r²SCAN is typically 0 to 15% below the measured edge of absorption, by our tests.", "With spin–orbit coupling a gap in r²SCAN is usually too narrow, so it needn't be nearer the real one than the gap without."], "caution": "Some of these results are doubtful; see the notes after them.", "values": {"net_doping_per_cm3": [1e+18, 1e+19, 1e+20, 1e+21], "seebeck_coefficient_microvolt_per_K": {"300 K": [541, 348, 179, 52], "600 K": [651, 454, 261, 87], "900 K": [698, 500, 303, 116]}, "seebeck_coefficient_with_scattering_by_density_of_states_microvolt_per_K": {"300 K": [438, 245, 98, 24], "600 K": [564, 368, 186, 45], "900 K": [629, 431, 239, 69]}, "seebeck_coefficient_by_axis_microvolt_per_K": {"best conducting": {"300 K": [512, 318, 154, 53], "600 K": [630, 433, 244, 89], "900 K": [688, 490, 295, 118]}, "second": {"300 K": [574, 378, 196, 52], "600 K": [664, 466, 270, 87], "900 K": [703, 504, 307, 118]}, "third": {"300 K": [574, 380, 203, 53], "600 K": [670, 471, 275, 86], "900 K": [707, 508, 310, 110]}}, "conductivity_over_relaxation_time_1e18_per_ohm_m_s": {"300 K": [0.036, 0.36, 3.5, 30], "600 K": [0.033, 0.33, 3.2, 27], "900 K": [0.028, 0.28, 2.7, 23]}, "conductivity_over_relaxation_time_by_axis_1e18_per_ohm_m_s": {"best conducting": {"300 K": [0.057, 0.56, 4.7, 33], "600 K": [0.041, 0.41, 3.9, 29], "900 K": [0.033, 0.33, 3.2, 25]}, "second": {"300 K": [0.028, 0.28, 3.1, 30], "600 K": [0.03, 0.3, 3.0, 26], "900 K": [0.027, 0.27, 2.6, 22]}, "third": {"300 K": [0.024, 0.25, 2.7, 28], "600 K": [0.027, 0.27, 2.7, 24], "900 K": [0.025, 0.25, 2.4, 20]}}, "fermi_level_below_the_valence_band_top_eV": {"300 K": [-0.09, -0.03, 0.05, 0.2], "600 K": [-0.25, -0.13, 0.0, 0.19], "900 K": [-0.44, -0.26, -0.07, 0.16]}, "conductivity_mass_in_electron_masses": {"300 K": [0.77, 0.78, 0.8, 0.93], "600 K": [0.86, 0.86, 0.88, 1.1], "900 K": [1.0, 1.0, 1.0, 1.3]}, "seebeck_mass_in_electron_masses": {"300 K": [1.4, 1.5, 1.7, 1.8], "600 K": [1.7, 1.7, 1.7, 1.5], "900 K": [1.6, 1.6, 1.6, 1.4]}, "highest_power_factor_over_relaxation_time_1e10_W_per_m_K2_s": {"300 K": 13, "600 K": 29, "900 K": 37}, "doping_at_that_power_factor_per_cm3": {"300 K": 3e+20, "600 K": 4e+20, "900 K": 4e+20}, "seebeck_coefficient_at_that_power_factor_microvolt_per_K": {"300 K": 120, "600 K": 160, "900 K": 180}, "gap_of_these_bands_eV": 3.7}, "structure": {"cell": {"a": 5.81, "b": 5.876, "c": 10.075, "alpha": 73.4, "beta": 90.15, "gamma": 60.12}, "sites": [["Pb", "1a", 0, 0, 0], ["Pb", "1a", 0.2376, 0.5019, 0.7444], ["Pb", "1a", 0.4798, 0.0087, 0.476], ["Pb", "1a", 0.7277, 0.5178, 0.2364], ["Zr", "1a", 0.1369, 0.6946, 0.3721], ["Zr", "1a", 0.6442, 0.6903, 0.8777], ["Zr", "1a", 0.892, 0.1885, 0.6255], ["Ti", "1a", 0.3901, 0.1994, 0.1219], ["O", "1a", 0.0122, 0.8871, 0.5159], ["O", "1a", 0.0321, 0.3847, 0.0228], ["O", "1a", 0.0361, 0.3901, 0.4848], ["O", "1a", 0.2971, 0.8864, 0.7402], ["O", "1a", 0.3059, 0.9024, 0.2602], ["O", "1a", 0.3111, 0.3876, 0.2541], ["O", "1a", 0.5038, 0.9061, 0.0148], ["O", "1a", 0.5144, 0.39, 0.5116], ["O", "1a", 0.5263, 0.3901, -0.0004], ["O", "1a", 0.7748, 0.9036, 0.2382], ["O", "1a", 0.8227, 0.8853, 0.7706], ["O", "1a", 0.82, 0.3858, 0.7708]], "relaxed_in": "r²SCAN", "starting_structure": "a calculated one from the Materials Project"}, "ground_state": {"method": "r²SCAN", "program": "dft", "energy_above_hull_meV_per_atom": 35, "magnetic_order": "none"}, "notes_on_the_results": {"notes": ["The bands are r²SCAN's, corrected by a fit to HSE06's own levels at 52 k-points. Near the edges the fit misses a point that is left out of it by about 16 meV, on average.", "The bands have a gap of 3.70 eV, against a gap of 3.07 eV in r²SCAN with spin–orbit coupling.", "Within 0.3 eV of their top, the valence bands have maxima at the zone-boundary point k = (0.5, 0, −0.5) (one valley), at the zone-boundary point k = (0, 0.5, 0) (one valley, 0.04 eV lower) and at the zone-boundary point k = (0.5, 0.5, 0.5) (one valley, 0.06 eV lower). Here k is in the reciprocal axes of the conventional cell. Near the conduction band's bottom the fit misses one of HSE06's own levels by 49 meV. Valleys with a barrier of under 15 meV between them count as one."], "on_the_method": {"known_error": "In our only tests with gaps over 1 eV in r²SCAN, on three oxides and TiCoSb, whose gaps reach 2.2 eV, it fell short of all 14 measured coefficients, typically by a third."}}, "run_times": {"this_property": ["r²SCAN+SOC single point with band energies, 11 runs (20 atoms, 32 k-points): from 38 s (bands at 10 k-points) to 2.3 min (bands at 60 k-points) on 16 vCPUs (AMD EPYC), summing to 18 min.", "Gaussian-process model of a hybrid's correction to the bands, 4 runs: 7 to 16 s each on 4 vCPUs (AMD EPYC), summing to 48 s.", "HSE06+SOC single point with band energies, 6 runs (20 atoms, 18 k-points, light settings): from 2.5 min (bands at 6 k-points) to 3.5 min (bands at 9 k-points) on 32 vCPUs (AMD EPYC), summing to 18 min.", "BoltzTraP2, band interpolation and Boltzmann transport (20 atoms, 26 bands, 614 irreducible k-points): 16 s on 4 vCPUs (AMD EPYC).", "BoltzTraP2, band interpolation and search for valleys (20 atoms, 26 bands, 614 irreducible k-points): 10 s on 4 vCPUs (AMD EPYC).", "Together these used 14 vCPU-hours."]}}